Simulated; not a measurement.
{"formula": "Sr2MgGa3Al4", "space_group": "P-4m2", "property": "plasma frequency and Fermi velocity", "method": {"name": "r²SCAN", "program": "The DFT code and BoltzTraP2 26.3.1", "known_error": "In our tests on 28 metals, its plasma frequencies missed the measured ones by 13% in the median and were mostly too high, most of all in the magnets Fe and FeSn, at 1.7 and 2.6 times the measured."}, "notes": ["BoltzTraP2 interpolated the bands from 3927 irreducible k-points. The sums over the Fermi surface are at 300 K, without spin–orbit coupling. The plasma frequency is Drude's, unscreened. All electrons are taken to have one mean free path λ, which isn't calculated. Correlations that make electrons heavier are left out."], "values": {"plasma_frequency_eV": 3.62, "rms_fermi_velocity_1e5_m_per_s": 7.41, "resistivity_times_mean_free_path_1e-16_ohm_m2": 29.6, "lowest_plasma_frequency_eV": 1.48, "highest_plasma_frequency_eV": 4.3, "resistivity_times_mean_free_path_along_best_axis_1e-16_ohm_m2": 21.3, "resistivity_times_mean_free_path_along_worst_axis_1e-16_ohm_m2": 134}, "structure": {"cell": {"a": 4.404, "c": 11.295}, "sites": [["Sr", "2g", 0, 0.5, 0.2577], ["Mg", "1a", 0, 0, 0], ["Ga", "1b", 0.5, 0.5, 0], ["Ga", "2g", 0, 0.5, 0.6312], ["Al", "1c", 0.5, 0.5, 0.5], ["Al", "1d", 0, 0, 0.5], ["Al", "2g", 0, 0.5, 0.8581]], "relaxed_in": "r²SCAN", "starting_structure": "a calculated one from the Alexandria database"}, "ground_state": {"method": "r²SCAN", "program": "dft", "energy_above_hull_meV_per_atom": 42, "magnetic_order": "none"}, "notes_on_the_results": {"notes": ["The plasma frequency is 4.30 eV in the ab plane and 1.48 along c, with a root mean square of 3.62. On their own k-mesh, these sums have 0.20 states per eV and atom at the Fermi level.", "The resistivity times λ is 21.3 × 10⁻¹⁶ Ω m² in the ab plane and 134 along c, with a harmonic mean of 29.6."]}, "run_times": {"this_property": ["r²SCAN single point with band energies (10 atoms, 196 k-points, bands at 45 k-points): 20 s on 4 vCPUs (AMD EPYC).", "r²SCAN single point with band energies, 11 runs (10 atoms, 196 k-points): from 11 s (bands at 243 k-points) to 50 s (bands at 1,964 k-points) on 16 vCPUs (AMD EPYC), summing to 4.2 min.", "BoltzTraP2, band interpolation and Boltzmann transport, 5 runs (10 atoms, 5 bands): from 4 s (45 irreducible k-points) to 16 s (1,518 irreducible k-points) on 4 vCPUs (Intel Xeon), summing to 34 s.", "BoltzTraP2, band interpolation and Boltzmann transport (10 atoms, 5 bands, 3,927 irreducible k-points): 85 s on 32 vCPUs (AMD EPYC).", "Together these used 1.9 vCPU-hours."]}}